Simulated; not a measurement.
{"title": "SiH₂(g) → SiH₂*, at two neighbouring atoms of a step's edge (bare C and bare C) on otherwise H-covered 4H-SiC(0001) with bilayer steps", "sort": "addition to dangling bonds", "process": "epitaxy on 4H-SiC from the vapour, or its doping, pretreatment or contamination", "equation": "SiH₂(g) → SiH₂*", "surface": "H-covered 4H-SiC(0001) with bilayer steps: the face that ends in Si, with a strip of the top bilayer, four zigzag chains wide, that runs along ⟨11-20⟩ and repeats every eight. The slab is two atomic layers thinner between the strips. The site is at the edge that ends in atoms with one dangling bond each. At the other edge, a top atom of Si is bonded to the lower terrace, and one of C bears two H. The terraces are far narrower than an off-axis wafer's, and only one of the polytype's two sorts of bilayer is on top. Each dangling bond bears H, except at the reacting site. The site is two neighbouring atoms of a step's edge (C and C), which are bare. What it costs to uncover a site isn't counted. In the equation, * marks a group on the surface.", "molecules": ["silylene"], "series": [{"series": "addition to dangling bonds, as the face changes (reaction: SiH₂(g) → SiH₂*; crystal: 4H-SiC; cover of the other sites: H)", "what_changes": "the face", "here": "(0001) with bilayer steps, at two neighbouring atoms of a step's edge (bare C and bare C)"}, {"series": "addition to dangling bonds, as the reaction changes (crystal: 4H-SiC; face: (0001) with bilayer steps; cover of the other sites: H; at two neighbouring atoms of a step's edge (bare C and bare C))", "what_changes": "the reaction", "here": "SiH₂(g) → SiH₂*"}, {"series": "addition to dangling bonds, as the site changes (reaction: SiH₂(g) → SiH₂*; crystal: 4H-SiC; face: (0001) with bilayer steps; cover of the other sites: H)", "what_changes": "the site", "here": "at two neighbouring atoms of a step's edge (bare C and bare C)"}], "method": {"slab": "The slab has 6 atomic layers, and was built at the bulk's r²SCAN+rVV10 lattice constants. Its lowest two layers are held, as is the underside's ending of H. The top's reconstruction and cover were chosen, and weren't tested against others. For this record DFT relaxed all but the 96 held atoms of the slab's 222 (Si₈₀C₈₀H₆₂), in a periodic cell of 12.30 by 21.30 Å at 90° (2.62 nm²) that is 22.5 Å high.", "dft": "Plane-wave PAW DFT in our DFT code, with a cutoff of 510 eV (around which the plane waves fade out), the single k-point (0.25, 0.25), Gaussian smearing of 0.02 eV and a dipole correction. Each gas is one molecule in a box, at the same cutoff. Structures were converged on r²SCAN+rVV10's own forces, to 0.03 eV/Å unless a doubt says otherwise, by our optimiser, in which a learned potential only chooses the next point. Each energy is then a single point with a search for lower electronic states, magnetic ones included. The values in HSE06-D3(BJ), rev-vdW-DF2, RPBE and ωB97M-V are such single points on r²SCAN+rVV10's structures, and not those methods' own minima or saddles. RPBE has no dispersion term, so can put a state that dispersion binds, as it does a large adsorbed molecule, far too high.", "search": "Paths were searched with the potential PET-MAD (PET-MAD-S 1.6, learned from r²SCAN without spin), with D3(BJ) added. From 1 choice of reacting atoms it relaxed 95 poses with the bonds half made, tried to climb from 1 of them to saddles, and drove the bonds from 10 other starts, and found 9 paths, repeats included. 2 of the lowest paths were then tried in DFT. The record gives one that runs downhill from the gas if there is one, and otherwise the lowest, preferring those without side reactions. Each saddle has a negative curvature in DFT, and was followed down on both sides. A lower path, or another reaction altogether, may exist. Any barrier between the gas and the path's start wasn't searched for in DFT.", "zero_point_terms": "They are harmonic, from the vibrations of 14 atoms at and around the reacting bonds, with all the others held. Each is for r²SCAN+rVV10's own states, and needn't suit a method whose value is between others.", "warnings": "The optimiser's points go through the program's interface for dynamics, which can warn of a trajectory's energy whenever the search jumps to an unrelated structure. A real change of electronic state at a given structure shows against its single point, and is then listed as a doubt."}, "known_errors": ["This sort of step missed our check against measurements. Against the measured activation energy of acetylene's sticking on Si(001), with zero-point terms added and the lowest of our mechanisms, r²SCAN+rVV10 was 0.50 eV too low (311% of its size). On the same structures the error was 0.48 eV (302%) in HSE06-D3(BJ), 0.41 eV (255%) in rev-vdW-DF2, 0.01 eV (6%) in RPBE. An apparent activation energy of sticking is only a rough measure of the saddle's energy from the gas.", "In 94 random steps of this kind, a second search with two to four times the tries found a path more than 0.1 eV lower, or one with no barrier, in 6, where barriers averaged 1.0 eV. Six slower ones hadn't ended, and neither search can find a mechanism that wasn't among its routes.", "On our structures, mostly of non-metals, VASP's single points repeated 133 of r²SCAN+rVV10's barriers to 0.008 eV on average (1% of their mean size), and 159 reaction energies to 0.012 eV (1%). A finer k-mesh moved such values by under 0.01 eV on average (under 1%), and by 0.17 eV at most.", "Energies are electronic ones, extrapolated to no smearing, with no zero-point, thermal or entropy terms and no spin–orbit coupling. They hold for this slab and coverage, and the slab's size wasn't varied for this case."], "doubts": ["Some of these results are doubtful; see the notes after them."], "reacting_bonds": {"site_and_mechanism": "the Si atom bridges the two sites", "bonds_to_form": ["Si223–C30", "Si223–C31"]}, "outcome": "One saddle was found on the path.", "values": [{"quantity": "barrier", "definition": "The energy of the saddle less that of the path's start.", "eV": {"r²SCAN+rVV10": 0.06, "HSE06-D3(BJ)": 0.06, "rev-vdW-DF2": 0.02, "RPBE": 0.0, "ωB97M-V": 0.13}, "agreement": "The slab's 4 methods with dispersion span 0.11 eV.", "zero_point_term_to_add_eV": {"r²SCAN+rVV10": -0.01}}, {"quantity": "saddle's energy from the gas", "definition": "The energy of the saddle less that of the reactants apart. It's negative where the saddle lies below the gas's level.", "eV": {"r²SCAN+rVV10": -3.67, "HSE06-D3(BJ)": -3.96, "rev-vdW-DF2": -3.68, "RPBE": -3.07, "ωB97M-V": -3.72}, "agreement": "The slab's 4 methods with dispersion agree on the sign, and span 0.29 eV, or 8% of r²SCAN+rVV10's value. RPBE, without dispersion, has the same sign as r²SCAN+rVV10.", "zero_point_term_to_add_eV": {"r²SCAN+rVV10": 0.17}}, {"quantity": "reverse barrier", "definition": "The energy of the saddle less that of the path's end.", "eV": {"r²SCAN+rVV10": 0.44, "HSE06-D3(BJ)": 0.5, "rev-vdW-DF2": 0.42, "RPBE": 0.47, "ωB97M-V": 0.6}, "agreement": "The slab's 4 methods with dispersion span 0.18 eV, or 41% of r²SCAN+rVV10's value.", "zero_point_term_to_add_eV": {"r²SCAN+rVV10": -0.05}}, {"quantity": "adsorption energy, with a bond of the step's already formed", "definition": "The energy of the path's start less that of the reactants apart. In that state C30–Si223 formed already, so the step has begun. Only places near the reacting sites were searched.", "eV": {"r²SCAN+rVV10": -3.73, "HSE06-D3(BJ)": -4.02, "rev-vdW-DF2": -3.71, "RPBE": -3.07, "ωB97M-V": -3.85}, "agreement": "The slab's 4 methods with dispersion agree on the sign, and span 0.31 eV, or 8% of r²SCAN+rVV10's value. RPBE, without dispersion, has the same sign as r²SCAN+rVV10.", "zero_point_term_to_add_eV": {"r²SCAN+rVV10": 0.18}}, {"quantity": "reaction energy", "definition": "The energy of the path's end less that of the reactants apart. It's negative where the step releases energy. The product is the minimum in which this path ends, and may not be the lowest.", "eV": {"r²SCAN+rVV10": -4.12, "HSE06-D3(BJ)": -4.46, "rev-vdW-DF2": -4.1, "RPBE": -3.54, "ωB97M-V": -4.32}, "agreement": "The slab's 4 methods with dispersion agree on the sign, and span 0.36 eV, or 9% of r²SCAN+rVV10's value. RPBE, without dispersion, has the same sign as r²SCAN+rVV10.", "zero_point_term_to_add_eV": {"r²SCAN+rVV10": 0.21}}], "rate_constants": {"about": "log₁₀ of rates in s⁻¹ over one saddle at one site, by harmonic transition-state theory. Each takes its method's energies, and r²SCAN+rVV10's quantum vibrations of the atoms that the zero-point terms cover, with those under 50 cm⁻¹ raised to that. The spread is that of the methods with dispersion. It isn't the whole error, since tunnelling, other paths, anharmonic motion and the other atoms' entropy are left out. None is given where a barrier is too low for the theory, or from a molecule that the method binds by under 3kT. They haven't been checked against measurements, and aren't rates of growth or etching.", "tables": [{"of": "From the path's start over the saddle. The molecule can desorb instead, so this doesn't rank gases by how readily they react.", "rates": [{"celsius": 1100, "log10_per_second": {"r²SCAN+rVV10": 12.5, "HSE06-D3(BJ)": 12.5, "rev-vdW-DF2": null, "RPBE": null, "ωB97M-V": 12.2}}, {"celsius": 1350, "log10_per_second": {"r²SCAN+rVV10": 12.5, "HSE06-D3(BJ)": 12.5, "rev-vdW-DF2": null, "RPBE": null, "ωB97M-V": 12.3}}, {"celsius": 1600, "log10_per_second": {"r²SCAN+rVV10": 12.5, "HSE06-D3(BJ)": 12.5, "rev-vdW-DF2": null, "RPBE": null, "ωB97M-V": 12.3}}]}, {"of": "Backwards from the path's end over the saddle.", "rates": [{"celsius": 1100, "log10_per_second": {"r²SCAN+rVV10": 11.3, "HSE06-D3(BJ)": 11.1, "rev-vdW-DF2": 11.4, "RPBE": 11.2, "ωB97M-V": 10.7}, "spread_in_decades": 0.7}, {"celsius": 1350, "log10_per_second": {"r²SCAN+rVV10": 11.5, "HSE06-D3(BJ)": 11.3, "rev-vdW-DF2": 11.6, "RPBE": 11.4, "ωB97M-V": 11.0}, "spread_in_decades": 0.6}, {"celsius": 1600, "log10_per_second": {"r²SCAN+rVV10": 11.7, "HSE06-D3(BJ)": 11.5, "rev-vdW-DF2": 11.8, "RPBE": 11.6, "ωB97M-V": 11.3}, "spread_in_decades": 0.5}]}]}, "notes": ["In the potential, 3 of the 9 paths that were found reached the product with no saddle."], "states": {"about": "All of these are r²SCAN+rVV10's, unless a key names another method. An atom's number is its place in the cell, and a bonded neighbour is any atom within about 1.3 times the sum of the covalent radii, which at a saddle can be a mere contact. Energies count from the surface before the step, with any arriving gas far away. An imaginary wavenumber is from DFT's curvature along a direction that the optimiser's model gave, so its size is a lower limit. Stiff vibrations are the harmonic ones above 1300 cm⁻¹, of the atoms around the reacting bonds alone. Bader's charges are left out where their basins were doubtful, and on a slab with covalent bonds between like atoms, where their signs can mislead. Löwdin's are on another scale, and are too positive by the electrons that their orbitals miss, as their mean shows. Atoms' moments are Hirshfeld's. A slab's gap and edges are those of the whole thin slab at its k-points, surface states and underside included, so they aren't the material's own. Those points omit Γ, so they can overstate even the slab's gap, and serve only to compare states. Where a molecule has no bound empty level, its LUMO is a state of its box. The dipole is the whole cell's, and is positive where its positive end is on top.", "in_order": [{"state": "the surface before the step", "is": "a minimum", "stiff_vibrations_per_cm": [2136, 2179, 2180, 2191], "bonded_neighbours_Å": {"C30": "Si15 1.84, Si14 1.85, Si46 1.85", "C31": "Si15 1.84, Si16 1.85, Si47 1.85"}, "loewdin_charges_e": {"C30": -0.78, "C31": -0.78, "mean of all atoms": 0.04}, "moments_muB": {"cell": 2.0, "C31": 0.61, "C30": 0.61, "Si15": 0.11}, "gap_eV": {"r²SCAN+rVV10": 1.62, "HSE06-D3(BJ)": 2.3}, "band_edges_from_the_vacuum_eV": {"r²SCAN+rVV10": {"highest_filled": -5.94, "lowest_empty": -4.33}, "HSE06-D3(BJ)": {"highest_filled": -6.32, "lowest_empty": -4.02}}, "dipole_e_Å": -2.42}, {"state": "the arriving gas", "is": "a molecule of SiH₂", "stiff_vibrations_per_cm": [2040, 2044], "bonded_neighbours_Å": {"Si223": "H225 1.52, H224 1.52"}, "loewdin_charges_e": {"Si223": 0.29, "mean of all atoms": 0.05}, "homo_lumo_gap_eV": {"r²SCAN+rVV10": 2.58, "HSE06-D3(BJ)": 3.01}}, {"state": "the path's start", "is": "a minimum", "energy_eV": -3.73, "lengths_Å": {"Si223–C30": 1.84, "Si223–C31": 3.11}, "stiff_vibrations_per_cm": [1596, 2136, 2151, 2179, 2232, 2286], "bonded_neighbours_Å": {"C30": "Si223 1.84, Si46 1.90, Si14 1.91, Si15 1.93", "C31": "Si47 1.79, Si15 1.80, Si16 1.82", "Si223": "H224 1.47, H225 1.48, H213 1.66, C30 1.84"}, "loewdin_charges_e": {"C30": -1.0, "C31": -1.1, "Si223": 0.86, "mean of all atoms": 0.04}, "gap_eV": {"r²SCAN+rVV10": 1.55, "HSE06-D3(BJ)": 2.2}, "dipole_e_Å": -2.51, "other_bonds_since_the_reactants": "H213–Si223 formed"}, {"state": "the saddle", "is": "a saddle", "energy_eV": -3.67, "lengths_Å": {"Si223–C30": 1.87, "Si223–C31": 2.68}, "imaginary_wavenumber_per_cm": 111, "stiff_vibrations_per_cm": [1695, 2149, 2165, 2182, 2183, 2226], "bonded_neighbours_Å": {"C30": "Si223 1.87, Si46 1.90, Si14 1.90, Si15 1.91", "C31": "Si15 1.82, Si47 1.83, Si16 1.86", "Si223": "H224 1.48, H225 1.49, H213 1.78, C30 1.87"}, "loewdin_charges_e": {"C30": -1.0, "C31": -1.02, "Si223": 0.82, "mean of all atoms": 0.04}, "gap_eV": {"r²SCAN+rVV10": 2.35, "HSE06-D3(BJ)": 2.93}, "dipole_e_Å": -2.49, "other_bonds_since_the_reactants": "H213–Si223 formed"}, {"state": "the path's end", "is": "a minimum", "energy_eV": -4.12, "lengths_Å": {"Si223–C30": 1.98, "Si223–C31": 1.98}, "stiff_vibrations_per_cm": [2176, 2179, 2181, 2208, 2268, 2370], "bonded_neighbours_Å": {"C30": "Si15 1.90, Si14 1.91, Si46 1.93, Si223 1.98", "C31": "Si15 1.90, Si16 1.91, Si47 1.93, Si223 1.98", "Si223": "H225 1.47, H224 1.48, C30 1.98, C31 1.98, Si15 2.36"}, "loewdin_charges_e": {"C30": -0.96, "C31": -0.96, "Si223": 0.8, "mean of all atoms": 0.04}, "gap_eV": {"r²SCAN+rVV10": 3.32, "HSE06-D3(BJ)": 3.94}, "dipole_e_Å": -2.41, "other_bonds_since_the_reactants": "Si15–Si223 formed"}]}, "structures": {"about": "Positions in Å of the reacting groups and the atoms that hold them, with the vacuum along +z. The slab is periodic in its plane, so two bonded atoms may be printed a cell apart. The minima and saddles are r²SCAN+rVV10's.", "the path's start": "Si14 3.12 8.83 12.76; Si15 6.26 8.76 12.71; Si16 9.18 8.84 12.73; C30 4.69 9.73 12.14; C31 7.69 9.65 12.10; Si46 4.62 9.75 10.24; Si47 7.71 9.73 10.30; H213 5.93 12.28 11.77; Si223 5.19 11.33 12.91; H224 6.23 11.31 13.95; H225 4.13 12.27 13.32", "the saddle": "Si14 3.11 8.84 12.77; Si15 6.21 8.67 12.70; Si16 9.15 8.87 12.75; C30 4.70 9.69 12.15; C31 7.60 9.68 12.11; Si46 4.63 9.75 10.25; Si47 7.68 9.74 10.29; H213 6.24 12.27 11.69; Si223 5.53 11.18 12.92; H224 6.17 11.02 14.24; H225 4.64 12.36 13.09", "the path's end": "Si14 3.15 8.85 12.80; Si15 6.15 8.45 12.71; Si16 9.15 8.85 12.80; C30 4.77 9.67 12.22; C31 7.53 9.67 12.22; Si46 4.65 9.76 10.30; Si47 7.65 9.76 10.30; H213 6.15 12.61 11.58; Si223 6.15 10.77 13.12; H224 6.15 10.33 14.54; H225 6.15 12.24 13.27"}, "notes_on_the_results": {"doubts": ["Another proposed path, which might be lower, came to nothing in DFT. It reacted in another way first.", "The total spin changes between the reactants apart and the path's start. The crossing between the spin states wasn't calculated, and may lie higher or slow the step.", "The single point of the arriving gas has a force of 0.24 eV/Å, where the run that made its structure had 0.01."]}, "run_times": ["relaxations with the learned potential PET-MAD and D3(BJ) (222 atoms): 36 s on 8 vCPUs (Intel Xeon).", "r²SCAN+rVV10 relaxation in our DFT code, with the learned potential PET-MAD choosing the steps, 5 runs (222 atoms): 77 to 353 s each on 16 vCPUs (AMD EPYC).", "r²SCAN+rVV10 single point in our DFT code, with a search for lower electronic states, 8 runs (222 to 225 atoms): 145 to 488 s each on 16 vCPUs (AMD EPYC, Intel Xeon).", "search for the step's paths with the learned potential PET-MAD and D3(BJ) (225 atoms): 1,313 s on 16 vCPUs (AMD EPYC).", "r²SCAN+rVV10 relaxation of a molecule in our DFT code, with the learned potential PET-MAD choosing the steps (3 atoms): 16 s on 8 vCPUs (AMD EPYC).", "r²SCAN+rVV10 single point of a molecule in our DFT code, with a search for lower electronic states (3 atoms): 55 s on 8 vCPUs (AMD EPYC).", "r²SCAN+rVV10 search for saddles and their ends in our DFT code, with the learned potential PET-MAD choosing the steps (225 atoms): 23,978 s on 16 vCPUs (AMD EPYC).", "rev-vdW-DF2 single point of a molecule in our DFT code, with a search for lower electronic states (3 atoms): 14 s on 8 vCPUs (AMD EPYC).", "RPBE single point of a molecule in our DFT code, with a search for lower electronic states (3 atoms): 8 s on 8 vCPUs (AMD EPYC).", "HSE06-D3(BJ) single point of a molecule in our DFT code, with a search for lower electronic states (3 atoms): 20 s on 8 vCPUs (AMD EPYC).", "ωB97M-V single point of a molecule in our DFT code, with a search for lower electronic states (3 atoms): 45 s on 8 vCPUs (AMD EPYC).", "rev-vdW-DF2 single point in our DFT code, with a search for lower electronic states (222 atoms): 195 s on 16 vCPUs (AMD EPYC).", "RPBE single point in our DFT code, with a search for lower electronic states (222 atoms): 178 s on 16 vCPUs (AMD EPYC).", "HSE06-D3(BJ) single point in our DFT code, with a search for lower electronic states (222 atoms): 53 s on one H200.", "ωB97M-V single point in our DFT code, with a search for lower electronic states (222 atoms): 100 s on one H200.", "rev-vdW-DF2 single points on 3 structures in our DFT code, with a search for lower electronic states (225 atoms): 218 s on 16 vCPUs (AMD EPYC).", "RPBE single points on 3 structures in our DFT code, with a search for lower electronic states (225 atoms): 198 s on 16 vCPUs (AMD EPYC).", "HSE06-D3(BJ) single points on 3 structures in our DFT code, with a search for lower electronic states (225 atoms): 64 s on one H200.", "ωB97M-V single points on 3 structures in our DFT code, with a search for lower electronic states (225 atoms): 223 s on one H200.", "r²SCAN+rVV10 force constants by finite differences in our DFT code, 4 runs (222 to 225 atoms): 1,108 to 4,550 s each on 16 vCPUs (AMD EPYC, Intel Xeon).", "r²SCAN+rVV10 force constants by finite differences in our DFT code (3 atoms): 43 s on 8 vCPUs (AMD EPYC)."]}